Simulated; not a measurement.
{"formula": "Ni4Pt3", "space_group": "I4/mmm", "property": "plasma frequency and Fermi velocity", "method": {"name": "r²SCAN", "program": "The DFT code and BoltzTraP2 26.3.1", "known_error": "In our tests on 28 metals, its plasma frequencies missed the measured ones by 13% in the median and were mostly too high, most of all in the magnets Fe and FeSn, at 1.7 and 2.6 times the measured."}, "notes": ["BoltzTraP2 interpolated the bands from 218 irreducible k-points. The sums over the Fermi surface are at 300 K, without spin–orbit coupling. The plasma frequency is Drude's, unscreened. All electrons are taken to have one mean free path λ, which isn't calculated. Correlations that make electrons heavier are left out.", "These are the figures of the magnetic order that is given, and can change much with that order.", "The remaining notes are on the crystal's structure and ground state.", "r²SCAN can give a metal moments that are too large, or that the real one lacks, and can choose the wrong order."], "caution": "The crystal's structure or ground state is in some doubt; see the notes after the results.", "structure": {"cell": {"a": 2.697, "c": 24.522}, "sites": [["Ni", "4e", 0, 0, 0.1348], ["Ni", "4e", 0, 0, 0.4265], ["Pt", "2a", 0, 0, 0], ["Pt", "4e", 0, 0, 0.293]], "relaxed_in": "r²SCAN", "starting_structure": "a calculated one from the Alexandria database"}, "values": {"plasma_frequency_eV": 6.32, "rms_fermi_velocity_1e5_m_per_s": 4.93, "resistivity_times_mean_free_path_1e-16_ohm_m2": 7.51, "lowest_plasma_frequency_eV": 5.27, "highest_plasma_frequency_eV": 6.79, "resistivity_times_mean_free_path_along_best_axis_1e-16_ohm_m2": 6.44, "resistivity_times_mean_free_path_along_worst_axis_1e-16_ohm_m2": 11.3, "spin_polarisation_of_current_percent": 38}, "ground_state": {"method": "r²SCAN", "program": "dft", "energy_above_hull_meV_per_atom": 59, "magnetic_order": "ferromagnetic", "kind_of_order_is_decided_in_this_method": false}, "notes_on_the_results": {"notes": ["The plasma frequency is 6.79 eV in the ab plane and 5.27 along c, with a root mean square of 6.32.", "The resistivity times λ is 6.44 × 10⁻¹⁶ Ω m² in the ab plane and 11.3 along c, with a harmonic mean of 7.51.", "The mean plasma frequency is 5.26 eV for the majority spin and 3.51 eV for the minority spin, which add in squares. In these sums the two spins have 0.18 and 0.62 states per eV and atom, with root-mean-square velocities of 8.61 and 3.11 × 10⁵ m/s. With one relaxation time, the current's spin polarisation is 38%, in favour of the majority spin.", "The remaining notes are on the crystal's structure and ground state.", "Another structure of this formula, one from Alexandria in space group Immm, lies 53 meV per atom below the crystal.", "The magnetic order is undecided, since the lowest states are too close to rank with confidence."]}, "run_times": {"this_property": ["r²SCAN single point with band energies, 3 runs (7 atoms, 968 k-points, spin-polarised): from 16 s (bands at 92 k-points) to 24 s (bands at 320 k-points) on 16 vCPUs (AMD EPYC), summing to 56 s.", "BoltzTraP2, band interpolation and Boltzmann transport, 2 runs (7 atoms, 24 bands): 34 s (218 irreducible k-points) and 41 s (92 irreducible k-points) on 4 vCPUs (AMD EPYC).", "Together these used 20 vCPU-minutes."]}}